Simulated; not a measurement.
{"formula": "HgZnS2", "space_group": "Cm", "property": "band gap", "method": {"name": "HSE06, without phonons or spin–orbit coupling, but for the values that name the coupling", "program": "dft", "known_error": "In our tests on 150 semiconductors to which it gave 1 to 4 eV, HSE06 missed the measured gap by 0.3 eV on average, and was up to about 1 eV too narrow in ionic ones."}, "notes": ["The change that spin–orbit coupling makes to the gap is from HSE06 made self-consistent with it."], "values": {"band_gap_eV": 1.52, "gap_type": "direct", "valence_top_at": "Γ", "conduction_bottom_at": "Γ", "least_direct_gap_eV": 1.52, "band_gap_with_spin_orbit_eV": 1.52, "least_direct_gap_with_spin_orbit_eV": 1.52}, "structure": {"cell": {"a": 13.21, "b": 3.96, "c": 6.98, "beta": 99.4}, "sites": [["Hg", "2a", 0, 0, 0], ["Hg", "2a", 0.2428, 0, 0.7271], ["Zn", "2a", 0.4916, 0, 0.4785], ["Zn", "2a", 0.7483, 0, 0.2392], ["S", "2a", 0.1968, 0, 0.0686], ["S", "2a", 0.4386, 0, 0.7799], ["S", "2a", 0.6703, 0, 0.5165], ["S", "2a", 0.9279, 0, 0.317]], "relaxed_in": "r²SCAN", "starting_structure": "a calculated one from the Alexandria database"}, "ground_state": {"method": "r²SCAN", "program": "dft", "energy_above_hull_meV_per_atom": 29, "band_gap_eV": 0.9, "band_gap_with_spin_orbit_eV": 0.89, "magnetic_order": "none"}, "run_times": {"this_property": ["HSE06 single point, 2 runs (8 atoms): 8 s (30 k-points) and 17 s (80 k-points) on 16 vCPUs (AMD EPYC).", "HSE06+SOC single point (8 atoms, 30 k-points): 44 s on 16 vCPUs (AMD EPYC).", "Together these used 18 vCPU-minutes."]}}